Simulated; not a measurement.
{"formula": "Ag7PbP3S12", "space_group": "P2_1/c", "property": "the gap in a hybrid made for molecules, with unscreened exchange at long range", "method": {"name": "a long-range corrected hybrid, starting from the crystal as relaxed in r²SCAN", "program": "dft", "settings": {"hybrid": "CAM-B3LYP"}, "run_in": "CAM-B3LYP", "as_run": ["The DFT code calculated the crystal as relaxed in r²SCAN, with no atom moved, in CAM-B3LYP, which has 19% exact exchange at short range and 65% at long range, with parameters fitted to molecules."], "in_general": "CAM-B3LYP (Yanai et al., 2004) and LC-ωPBE (Vydrov and Scuseria, 2006) lack a crystal's screening. Spin–orbit coupling and zero-point motion are left out. Allowing for those, in our tests CAM-B3LYP's gaps were 1 to 3 eV too wide in semiconductors and main-group oxides, and LC-ωPBE's 4 to 5, reaching 5 and 7 with partly filled d shells. CAM-B3LYP was within about 1 eV in alkali halides and alkaline-earth fluorides. The DFT code gives the levels and the moments. Our own scripts find the band edges, taking levels between the k-mesh's points from a like hybrid of shorter range.", "caveats": ["Spin–orbit coupling, which is left out, may narrow this gap. In our tests on 186 insulators with lead, pooled over methods from PBE and r²SCAN to hybrids and G₀W₀, it took 0.3 eV off the gap in the median, and up to 1.4."]}, "notes": ["The DFT code calculated the crystal as relaxed in r²SCAN, with no atom moved, in CAM-B3LYP, which has 19% exact exchange at short range and 65% at long range, with parameters fitted to molecules."], "structure": {"cell": {"a": 10.866, "b": 9.927, "c": 21.347, "beta": 118.97}, "sites": [["Ag", "4e", 0.0213, 0.1072, 0.4258], ["Ag", "4e", 0.0361, 0.6094, 0.5681], ["Ag", "4e", 0.3239, 0.1137, 0.2434], ["Ag", "4e", 0.3332, 0.7075, 0.0838], ["Ag", "4e", 0.356, 0.6378, 0.916], ["Ag", "4e", 0.3821, 0.5143, 0.5302], ["Ag", "4e", 0.3841, 0.1026, 0.7549], ["Pb", "4e", 0.0722, 0.5371, 0.2865], ["P", "4e", 0.0282, 0.7447, 0.4172], ["P", "4e", 0.3135, 0.7476, 0.7311], ["P", "4e", 0.3342, 0.2489, 0.4052], ["S", "4e", 0.0852, 0.2468, 0.6923], ["S", "4e", 0.1083, 0.2467, 0.0433], ["S", "4e", 0.1207, 0.2358, 0.3521], ["S", "4e", 0.1408, 0.5637, 0.4355], ["S", "4e", 0.1756, 0.6041, 0.9597], ["S", "4e", 0.1995, 0.7117, 0.7831], ["S", "4e", 0.241, 0.5824, 0.1673], ["S", "4e", 0.2848, 0.5898, 0.6609], ["S", "4e", 0.3802, 0.0683, 0.871], ["S", "4e", 0.4095, 0.2449, 0.0131], ["S", "4e", 0.4271, 0.0943, 0.3783], ["S", "4e", 0.48, 0.2404, 0.1949]], "relaxed_in": "r²SCAN", "starting_structure": "a measured one from the Crystallography Open Database"}, "values": {"band_gap_by_CAM-B3LYP_in_eV": 5.42}, "notes_on_the_results": {"notes": ["Band gap (CAM-B3LYP): 5.42 eV, direct, at the zone-boundary point k = (0.5, 0, 0). The valence bands are as high at Γ, to within 0.01 eV. Spin–orbit coupling, which is left out, may narrow this gap. In our tests on 186 insulators with lead, pooled over methods from PBE and r²SCAN to hybrids and G₀W₀, it took 0.3 eV off the gap in the median, and up to 1.4. r²SCAN's own gap is 2.03 eV, and direct. Here k is in the reciprocal axes of the conventional cell."]}, "run_times": {"this_calculation": ["CAM-B3LYP single point (92 atoms, 4 k-points): 14 min on 32 vCPUs (AMD EPYC).", "The DFT code, double-range-separated hybrid single point with band energies (92 atoms, 4 k-points, bands at 2 k-points): 73 min on 32 vCPUs (AMD EPYC).", "Together these used 47 vCPU-hours."]}}